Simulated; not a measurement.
{"formula": "CaCo2Ge2", "space_group": "P4/nmm", "property": "electric field gradients and quadrupole couplings", "method": {"name": "r²SCAN", "program": "dft", "known_error": "In our tests on 74 crystals, none a known magnet or with a U, 83 quadrupole couplings lay typically 10% from the measured ones, but small ones can be far off, and in four salts with nearly degenerate d orbitals Fe's Mössbauer splittings were mostly 1.6 to 3 times too large."}, "notes": ["The gradients are for atoms at rest. Vzz is the tensor's principal value of largest size. A coupling is the size of eQVzz/h, for the isotope's tabulated quadrupole moment Q (Stone, IAEA, INDC(NDS)-0833, 2021). A site's number counts its element's sites in the structure's order.", "The gradients are those of the magnetic state, whose order, uneven filling of the orbitals or slight distortion can give a site a gradient or an asymmetry that the structure's symmetry forbids. Where it makes a site's atoms differ, the largest is given. An NQR line leaves out the hyperfine field of that order, which would split it.", "The remaining notes are on the crystal's structure and ground state.", "r²SCAN puts the magnetic metals Cr, Fe and Co too low in energy beside many of their compounds, so one that has been made can seem unstable, most of all where that element is among its competing phases.", "r²SCAN can give a metal moments that are too large, or that the real one lacks, and can choose the wrong order."], "caution": "Some of these results are doubtful; see the notes after them.", "values": {"sites": {"Ca": {"Vzz_1e21_V_per_m2": 0.72, "asymmetry": 0.23, "isotope": "43Ca", "quadrupole_coupling_size_MHz": 0.713, "highest_NQR_line_MHz": 0.152}, "Co1": {"Vzz_1e21_V_per_m2": 1.36, "asymmetry": 0.77, "Vzz_axis": "at right angles to c", "isotope": "59Co", "quadrupole_coupling_size_MHz": 13.8, "highest_NQR_line_MHz": 2.78}, "Co2": {"Vzz_1e21_V_per_m2": -0.52, "asymmetry": 0.04, "Vzz_axis": "along c (towards a neighbouring Ge)", "isotope": "59Co", "quadrupole_coupling_size_MHz": 5.32, "highest_NQR_line_MHz": 1.14}, "Ge1": {"Vzz_1e21_V_per_m2": -7.66, "asymmetry": 0.02, "isotope": "73Ge", "quadrupole_coupling_size_MHz": 36.3, "highest_NQR_line_MHz": 6.05}, "Ge2": {"Vzz_1e21_V_per_m2": 0.81, "asymmetry": 0.17, "isotope": "73Ge", "quadrupole_coupling_size_MHz": 3.82, "highest_NQR_line_MHz": 0.635}}}, "structure": {"origin_choice": 2, "cell": {"a": 4.072, "c": 9.679}, "sites": [["Ca", "2c", 0.25, 0.25, 0.2494], ["Co", "2a", 0.75, 0.25, 0], ["Co", "2c", 0.25, 0.25, 0.6252], ["Ge", "2b", 0.75, 0.25, 0.5], ["Ge", "2c", 0.25, 0.25, 0.8716]], "relaxed_in": "r²SCAN", "starting_structure": "a calculated one from the Alexandria database"}, "ground_state": {"method": "r²SCAN", "program": "dft", "energy_above_hull_meV_per_atom": 100, "magnetic_order": "antiferromagnetic"}, "notes_on_the_results": {"notes": ["By Löwdin's projections, Co1's d orbitals hold 7.88 electrons, and dxy + dx²−y² − (dxz + dyz)/2 − dz² is +0.12, with z along the axis of Vzz; Co2's d orbitals hold 8.05 electrons, and dxy + dx²−y² − (dxz + dyz)/2 − dz² is +0.02, with z along the axis of Vzz. These counts move charge from anions to cations, so they compare only between sites with like neighbours, and to about 0.03 electron. A positive imbalance makes Vzz more positive, but uneven p orbitals, which aren't counted, often outweigh it.", "At Ca, Ge1 and Ge2, a coarser mesh of k-points may change the gradient by up to a quarter, or by 0.04 × 10²¹ V/m² where it is small.", "The remaining notes are on the crystal's structure and ground state.", "The crystal lies 100 meV per atom above another structure of this formula, one from the Materials Project in space group I4/mmm.", "In its magnetic order, a distortion strains the crystal by up to 0.2%, which is averaged out in the structure that is given."]}, "run_times": {"this_property": ["r²SCAN single point with electric field gradients, with its SCF unconverged (20 atoms, 576 k-points, spin-polarised): 14 min on 16 vCPUs (Intel Xeon).", "r²SCAN single point with electric field gradients, 2 runs (20 atoms, spin-polarised): 5.0 min (288 k-points) and 19 min (576 k-points) on 32 vCPUs.", "r²SCAN single point with electric field gradients (20 atoms, 288 k-points, spin-polarised): 6.4 min on 16 vCPUs (Intel Xeon).", "r²SCAN single point, 2 runs (20 atoms, 288 k-points, spin-polarised): 2.5 to 6.2 min each on 16 vCPUs (Intel Xeon).", "Together these used 21 vCPU-hours."]}}